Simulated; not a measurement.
{"formula": "Pd3AuSb", "space_group": "C2/c", "property": "Mössbauer parameters", "of": {"nucleus": "121Sb"}, "method": {"name": "r²SCAN", "program": "dft", "known_error": "In our tests its isomer shifts missed 16 measured ones by 0.5 mm/s on average, and its quadrupole couplings missed 83 measured ones of various elements, three of them Sb's, by 10% in the median."}, "notes": ["The parameters are for atoms at rest. Velocities are for the γ ray of 37.13 keV. The coupling is eQVzz, for the ground level's tabulated quadrupole moment Q of −543 mb (Stone, IAEA, INDC(NDS)-0833, 2021).", "The isomer shift is against InSb, from the density at the nucleus by a straight line that is fitted to the measured shifts of 16 sites. In our tests that line put InSb itself at +0.47 mm/s, and not at zero. How well it ranks similar crystals hasn't been tested.", "Spin–orbit coupling is left out, which can move the gradients at and beside Au and Sb. In our tests it moved some heavy elements' by next to nothing, and Bi's in Bi₂Se₃ by over half."], "values": {"sites": {"Sb": {"isomer_shift_mm_per_s": 0.47, "quadrupole_coupling_mm_per_s": -1.62, "Vzz_1e21_V_per_m2": 3.7, "asymmetry": 0.68, "Vzz_axis": "at 57° to its shortest bond (to Pd)"}}}, "structure": {"cell": {"a": 4.758, "b": 14.869, "c": 4.762, "beta": 96.9}, "sites": [["Pd", "4e", 0, 0.0523, 0.25], ["Pd", "4e", 0, 0.2493, 0.25], ["Pd", "4e", 0, 0.4463, 0.25], ["Au", "4e", 0, 0.8531, 0.25], ["Sb", "4e", 0, 0.6399, 0.25]], "relaxed_in": "r²SCAN", "starting_structure": "a calculated one from the Alexandria database"}, "ground_state": {"method": "r²SCAN", "program": "dft", "energy_above_hull_meV_per_atom": 76, "magnetic_order": "none"}, "notes_on_the_results": {"notes": ["By Löwdin's projections, Sb's valence shell holds 1.62 s and 3.31 p electrons, of which the p orbital along the axis of Vzz holds 1.09 electrons, and the two across it 1.11 each on average. These counts move charge from anions to cations, so they compare only between sites with like neighbours, and to about 0.03 electron. In our tests an imbalance of under 0.2 electron followed the gradient poorly. In a few test crystals an s electron was worth about −19 mm/s of shift, and a p electron +1."]}, "run_times": {"this_property": ["r²SCAN single point with electric field gradients, 2 runs (10 atoms): 32 s (1,323 k-points) and 37 s (2,496 k-points) on 16 vCPUs (AMD EPYC).", "r²SCAN single point (10 atoms, 525 k-points): 12 s on 16 vCPUs (AMD EPYC).", "Together these used 22 vCPU-minutes."]}}